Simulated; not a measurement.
{"formula": "CrP2Se6", "space_group": "R3", "property": "relaxed structure and formation energy", "method": {"name": "r²SCAN+rVV10", "program": "dft", "known_error": "On layered crystals in our tests, it missed measured formation enthalpies by 0.08 eV per atom and volumes by 1.9% on average. Its competing phases and elements may have used any of our builds. Put on one zero, their energies agreed within 0.13 meV per atom in nine of ten, but about one magnetic run in fifty ended in another state."}, "notes": ["A learned potential took the relaxation's first steps, and DFT finished it. No distortion of lower symmetry was looked for, except any that an order of spins or orbitals brings, so the crystal may be unstable against one.", "The hull is built from a list of measured and predicted phases of these elements, in the same method. Most of those were relaxed by a learned potential and then loosely by DFT, which in a few left the potential's cell as it was.", "In our tests the cohesive energies of 22 transition metals missed by 0.4 eV per atom on average, and a compound carries its elements' errors in proportion.", "The states at the Fermi level are averaged over about 0.1 eV.", "A label such as P1 counts that element's sites, in the structure's order.", "Our list of phases has no other structure of this formula, so none was compared.", "Without a U, r²SCAN+rVV10 can turn an insulating sulfide or selenide with moments into a metal, as r²SCAN did GaV₄S₈ in our tests, though most such metals had no gap in HSE06 either.", "r²SCAN+rVV10 can give a metal moments that are too large, or that the real one lacks, and can choose the wrong order."], "structure": {"cell": {"a": 6.158, "c": 19.956}, "sites": [["Cr", "3a", 0, 0, 0], ["P", "3a", 0, 0, 0.2776], ["P", "3a", 0, 0, 0.3872], ["Se", "9b", 0.0027, 0.31, 0.0832], ["Se", "9b", 0.002, 0.6941, 0.916]], "relaxed_in": "r²SCAN+rVV10", "before_relaxation": {"source": "a calculated one from the Alexandria database", "space_group": "R3", "cell": {"a": 6.296, "c": 22.376}, "sites": [["Cr", "3a", 0, 0, 0], ["P", "3a", 0, 0, 0.2841], ["P", "3a", 0, 0, 0.382], ["Se", "9b", 0.0186, 0.3023, 0.0758], ["Se", "9b", 0.0189, 0.7173, 0.9239]]}}, "values": {"formation_energy_eV_per_atom": -0.28, "energy_above_hull_meV_per_atom": 22, "cohesive_energy_eV_per_atom": 3.29, "band_gap_eV": 0.0, "states_at_fermi_level_per_eV_per_atom": 0.47, "unenhanced_sommerfeld_coefficient_mJ_per_K2_per_mol_of_atoms": 1.11, "density_g_per_cm3": 4.47, "volume_Å3_per_atom": 24.27, "magnetic_order": "ferromagnetic", "kind_of_order_is_decided_in_this_method": true, "net_moment_μB_per_formula_unit": 2.0, "dimensions_of_bonding": 2, "is_polar": true, "nearest_neighbours_Å": {"P–P": 2.19, "P–Se": 2.2, "Cr–Se": 2.52}, "neighbours": {"Cr": "6 Se (3 at 2.52 and 3 at 2.53 Å) [CrSe₆ octahedron, angles 81 to 99°]", "P1": "1 P at 2.19 Å and 3 Se at 2.20 Å", "P2": "1 P at 2.19 Å and 3 Se at 2.20 Å", "Se1": "1 P at 2.20 Å and 1 Cr at 2.52 Å (P–Se–Cr 103°)", "Se2": "1 P at 2.20 Å and 1 Cr at 2.53 Å (P–Se–Cr 104°)"}, "lowest_mixture_of_other_formulas": [{"formula": "CrPSe4", "space_group": "C2/m", "share_of_atoms": 0.667, "formation_energy_eV_per_atom": -0.424, "structure_is_by_analogy": true}, {"formula": "P2Se3", "space_group": "P2_1/c", "share_of_atoms": 0.208, "formation_energy_eV_per_atom": -0.069, "structure_is_by_analogy": true}, {"formula": "P2Se7", "space_group": "P-1", "share_of_atoms": 0.125, "formation_energy_eV_per_atom": -0.041, "structure_is_by_analogy": true}], "energy_above_that_mixture_meV_per_atom": 22}, "notes_on_the_results": {"notes": ["Through its 6 Se, Cr shares corners with 6 P. Through its 3 Se, each P shares corners with 3 Cr.", "The strongest bonds, judged by their lengths, form layers, and the shortest contact between those is Se–Se at 3.83 Å.", "The formation energy is relative to antiferromagnetic bcc Cr, black P (measured enthalpies usually start from red P or else from white P, which lies higher) and trigonal Se."]}, "run_times": {"relaxation_and_ground_state": ["The learned potential PET-OMat, first guess at the structure, which DFT may not use (9 atoms): 8 s on 4 vCPUs (Intel Xeon).", "r²SCAN+rVV10 single point, 9 runs: from 12 s (9 atoms, 49 k-points, spin-polarised) to 2.0 min (18 atoms, 100 k-points, spin-polarised, light settings) on 4 vCPUs, summing to 5.3 min.", "r²SCAN+rVV10 single point, 3 runs (spin-polarised, light settings): from 4 s (36 atoms, 49 k-points) to 4 s (18 atoms, 100 k-points) on one H100 GPU, summing to 11 s.", "r²SCAN+rVV10 single point, 4 runs (spin-polarised, light settings): from 7 s (9 atoms, 4×4×4 k-mesh) to 27 s (18 atoms, 98 k-points) on 16 vCPUs, summing to 63 s.", "r²SCAN+rVV10 relaxation, 6 runs (spin-polarised): from 27 s (9 atoms, 196 k-points, 2 steps) to 4.6 min (36 atoms, 128 k-points, 4 steps) on 16 vCPUs, summing to 7.8 min.", "r²SCAN+rVV10 relaxation, 3 runs (9 atoms, spin-polarised, 2 steps): from 4 s (8×8×8 k-mesh) to 5 s (432 k-points) on one H100 GPU, summing to 12 s.", "r²SCAN+rVV10 single point with band energies, 3 runs (9 atoms, 8×8×8 k-mesh, spin-polarised): from 17 s (bands at 30 k-points) to 42 s (bands at 246 k-points) on 16 vCPUs (AMD EPYC), summing to 83 s.", "Together these used 3.1 vCPU-hours and 24 s of an H100."]}}